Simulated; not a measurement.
{"formula": "Cs2CuBr4", "space_group": "Pnma", "property": "phonon spectrum", "method": {"name": "harmonic phonons by finite displacements in r²SCAN+rVV10", "program": "The DFT code for the forces and phonopy 4.13 for the interpolation, with our own scripts for the force constants and sums", "known_error": "In our tests of r²SCAN on magnetic insulators, mostly with a U, the highest optical frequency at Γ, without any longitudinal shift, was typically 1% from the measured one and at worst 35% (17 crystals), and the entropy, which lacks the spins' part, up to 22% too low (4)."}, "notes": ["The force constants are from frozen waves at 8 distinct wavevectors, on a superlattice that is at least 15 Å across.", "Its magnetic state has less symmetry than its space group, as has any distortion that comes with it, which can split modes, and where it makes two kinds of one named point, the softer is listed.", "The LO–TO splitting is from Born charges and ε∞ found by perturbation theory with PBEsol+U, on the crystal as relaxed in PBEsol+U, with a U of 7 eV on Cu, so the longitudinal modes and the highest frequency are less sure than the rest.", "The optical frequencies at Γ are without the shift of the longitudinal modes.", "The sums over the modes are given whether or not the crystal survives to each temperature, and leave out anharmonicity, thermal expansion and the spins' part.", "An instability between the calculated wavevectors could be missed, as could a weak one to a uniform strain.", "The Debye temperature is that of a Debye spectrum with the same mean frequency, and can lie far from the usual one, which rests on the sound waves.", "The dispersion's lines are in the reciprocal axes of the conventional cell, and run from Γ up to the wave that doubles the primitive cell. A point with * is interpolated, which is least sure for the lowest branches, and can make a real mode imaginary. At ζ = 0 the longitudinal modes have their shift for that direction. The moments make some equivalent directions unlike. Each line is only one of those, and its indices don't say which.", "Wavevectors q are in the reciprocal axes of the conventional cell.", "The remaining notes are on the crystal's structure and ground state.", "Without a U, the gap in r²SCAN+rVV10 of a compound with moments on an open d shell can be several times too narrow.", "r²SCAN+rVV10 can choose the wrong magnetic order, or give one to a crystal that really has none."], "structure": {"cell": {"a": 10.092, "b": 7.846, "c": 12.761}, "sites": [["Cs", "4c", 0.0069, 0.25, 0.1658], ["Cs", "4c", 0.1267, 0.25, 0.6077], ["Cu", "4c", 0.2299, 0.25, 0.9197], ["Br", "4c", -0.0023, 0.25, 0.8799], ["Br", "4c", 0.3474, 0.25, 0.0816], ["Br", "8d", 0.203, 0.0183, 0.3554]], "relaxed_in": "r²SCAN+rVV10", "starting_structure": "a measured one from the Crystallography Open Database"}, "values": {"has_imaginary_modes": false, "highest_frequency_cm-1": 248, "optical_frequencies_at_gamma_cm-1": [19, 21, 22, 23, 23, 25, 26, 28, 29, 29, 30, 33, 36, 37, 37, 37, 37, 39, 39, 41, 43, 44, 47, 48, 49, 50, 52, 54, 54, 54, 54, 55, 56, 56, 58, 61, 63, 65, 66, 70, 70, 71, 73, 73, 75, 77, 80, 82, 82, 83, 84, 85, 86, 86, 86, 87, 87, 88, 88, 90, 92, 96, 97, 97, 99, 164, 167, 167, 168, 188, 189, 189, 190, 224, 224, 226, 227, 234, 235, 236, 236], "highest_longitudinal_frequency_at_gamma_cm-1": 241, "frequencies_at_zone_boundary_cm-1": {"q = (0, 0, 1/2)": [10, 10, 15, 15, 21, 21, 24, 24, 29, 29, 30, 30, 32, 32, 33, 33, 36, 36, 38, 38, 39, 39, 41, 41, 44, 44, 46, 46, 46, 46, 54, 54, 54, 54, 55, 55, 57, 57, 66, 66, 67, 67, 68, 68, 73, 73, 76, 76, 81, 81, 82, 82, 84, 84, 85, 85, 86, 86, 88, 88, 88, 88, 92, 92, 97, 97, 99, 99, 165, 165, 169, 169, 188, 188, 190, 190, 224, 224, 228, 228, 235, 235, 236, 236], "q = (1/2, 0, 0)": [14, 14, 19, 19, 22, 22, 24, 24, 28, 28, 32, 32, 35, 35, 36, 36, 37, 37, 38, 38, 39, 39, 41, 41, 44, 44, 44, 44, 50, 50, 53, 53, 54, 54, 55, 55, 57, 57, 62, 62, 66, 66, 66, 66, 73, 73, 74, 74, 79, 79, 83, 83, 84, 84, 85, 85, 86, 86, 87, 87, 88, 88, 91, 91, 98, 98, 101, 101, 166, 166, 168, 168, 188, 188, 190, 190, 225, 225, 229, 229, 235, 235, 236, 236], "q = (0, 1/2, 0)": [16, 16, 21, 21, 25, 25, 26, 26, 30, 30, 31, 31, 33, 33, 36, 36, 38, 38, 40, 40, 43, 43, 46, 46, 48, 48, 49, 49, 51, 51, 52, 52, 57, 57, 59, 59, 61, 61, 65, 65, 65, 65, 66, 66, 70, 70, 74, 74, 77, 78, 78, 78, 84, 84, 86, 86, 90, 90, 91, 91, 93, 93, 96, 96, 97, 97, 98, 98, 164, 164, 166, 166, 182, 182, 182, 182, 224, 224, 224, 224, 244, 244, 248, 248], "q = (1/2, 0, 1/2)": [16, 16, 18, 18, 26, 26, 26, 26, 27, 27, 28, 28, 35, 35, 35, 35, 39, 39, 39, 39, 41, 41, 42, 42, 43, 43, 47, 47, 47, 47, 50, 50, 55, 55, 56, 56, 56, 56, 59, 59, 67, 67, 68, 68, 72, 72, 76, 76, 80, 80, 83, 83, 84, 84, 85, 85, 86, 86, 87, 87, 88, 88, 90, 90, 98, 98, 100, 100, 166, 166, 169, 169, 189, 189, 190, 190, 226, 226, 227, 227, 235, 235, 236, 236], "q = (0, 1/2, 1/2)": [21, 21, 22, 22, 24, 24, 26, 26, 30, 30, 32, 32, 34, 34, 36, 36, 38, 38, 39, 39, 41, 41, 43, 43, 47, 47, 48, 48, 49, 49, 51, 51, 58, 58, 58, 58, 60, 60, 65, 65, 66, 66, 68, 68, 72, 72, 75, 75, 76, 76, 78, 78, 84, 84, 86, 86, 90, 90, 91, 91, 93, 93, 96, 96, 98, 98, 98, 98, 164, 164, 166, 166, 182, 182, 182, 182, 223, 223, 224, 224, 244, 244, 248, 248], "q = (1/2, 1/2, 0)": [22, 22, 22, 22, 28, 28, 28, 28, 31, 31, 31, 31, 36, 36, 36, 36, 39, 39, 39, 39, 44, 44, 44, 44, 46, 46, 46, 46, 51, 51, 51, 51, 56, 56, 56, 56, 62, 62, 62, 62, 66, 66, 66, 66, 74, 74, 74, 74, 76, 76, 76, 76, 85, 85, 85, 85, 91, 91, 91, 91, 94, 94, 94, 94, 98, 98, 98, 98, 165, 165, 165, 165, 182, 182, 182, 182, 224, 224, 224, 224, 246, 246, 246, 246], "q = (1/2, 1/2, 1/2)": [23, 23, 23, 23, 29, 29, 29, 29, 32, 32, 32, 32, 36, 36, 36, 36, 38, 38, 38, 38, 44, 44, 44, 44, 45, 45, 45, 45, 50, 50, 50, 50, 58, 58, 58, 58, 62, 62, 62, 62, 68, 68, 68, 68, 73, 73, 73, 73, 77, 77, 77, 77, 84, 84, 85, 85, 91, 91, 91, 91, 94, 94, 94, 94, 98, 98, 98, 98, 166, 166, 166, 166, 182, 182, 182, 182, 224, 224, 224, 224, 246, 246, 246, 246]}, "dispersion_cm-1": {"(ζ, 0, 0)": {"ζ = 0": [0, 0, 0, 19, 21, 22, 23, 23, 25, 26, 28, 29, 29, 30, 33, 36, 37, 37, 37, 37, 39, 39, 41, 43, 44, 47, 49, 50, 50, 52, 54, 54, 54, 54, 55, 56, 57, 59, 61, 63, 65, 66, 70, 71, 71, 73, 74, 75, 80, 80, 82, 82, 83, 84, 85, 85, 86, 86, 87, 87, 88, 88, 92, 93, 96, 97, 99, 103, 164, 167, 168, 168, 188, 189, 189, 191, 223, 223, 226, 231, 234, 235, 236, 236], "ζ = 1/4*": [8, 10, 17, 21, 22, 22, 23, 24, 26, 28, 29, 30, 30, 30, 34, 35, 37, 37, 38, 38, 38, 40, 41, 44, 45, 45, 46, 49, 49, 52, 53, 54, 54, 55, 55, 56, 57, 57, 60, 63, 65, 66, 67, 70, 72, 73, 74, 77, 79, 79, 83, 83, 84, 85, 85, 85, 86, 86, 86, 87, 88, 88, 91, 93, 97, 98, 99, 102, 165, 167, 168, 168, 188, 189, 190, 191, 224, 224, 227, 231, 235, 235, 236, 236], "ζ = 1/2": [14, 14, 19, 19, 22, 22, 24, 24, 28, 28, 32, 32, 35, 35, 36, 36, 37, 37, 38, 38, 39, 39, 41, 41, 44, 44, 44, 44, 50, 50, 53, 53, 54, 54, 55, 55, 57, 57, 62, 62, 66, 66, 66, 66, 73, 73, 74, 74, 79, 79, 83, 83, 84, 84, 85, 85, 86, 86, 87, 87, 88, 88, 91, 91, 98, 98, 101, 101, 166, 166, 168, 168, 188, 188, 190, 190, 225, 225, 229, 229, 235, 235, 236, 236]}, "(0, ζ, 0)": {"ζ = 0": [0, 0, 0, 19, 21, 22, 23, 23, 25, 26, 28, 29, 29, 30, 33, 36, 37, 37, 37, 39, 39, 39, 41, 44, 47, 47, 48, 49, 50, 52, 54, 54, 54, 55, 56, 56, 58, 58, 61, 63, 65, 66, 70, 71, 71, 73, 73, 75, 77, 80, 82, 82, 83, 84, 85, 85, 86, 86, 87, 88, 88, 89, 90, 92, 96, 97, 97, 99, 164, 167, 167, 168, 188, 189, 189, 190, 223, 223, 226, 227, 234, 235, 236, 241], "ζ = 1/4*": [8, 11, 19, 24, 24, 24, 26, 27, 27, 28, 29, 29, 30, 33, 34, 35, 35, 38, 39, 39, 39, 41, 45, 45, 46, 47, 49, 50, 50, 52, 53, 54, 54, 57, 58, 58, 59, 61, 63, 63, 64, 64, 68, 69, 71, 72, 72, 74, 75, 79, 81, 82, 83, 84, 85, 87, 88, 89, 89, 90, 90, 92, 93, 93, 95, 97, 97, 98, 164, 166, 166, 167, 185, 185, 185, 186, 223, 223, 225, 226, 240, 240, 242, 245], "ζ = 1/2": [16, 16, 21, 21, 25, 25, 26, 26, 30, 30, 31, 31, 33, 33, 36, 36, 38, 38, 40, 40, 43, 43, 46, 46, 48, 48, 49, 49, 51, 51, 52, 52, 57, 57, 59, 59, 61, 61, 65, 65, 65, 65, 66, 66, 70, 70, 74, 74, 77, 78, 78, 78, 84, 84, 86, 86, 90, 90, 91, 91, 93, 93, 96, 96, 97, 97, 98, 98, 164, 164, 166, 166, 182, 182, 182, 182, 224, 224, 224, 224, 244, 244, 248, 248]}, "(0, 0, ζ)": {"ζ = 0": [0, 0, 0, 19, 21, 22, 23, 23, 25, 27, 28, 29, 29, 30, 33, 36, 37, 37, 37, 37, 39, 39, 41, 43, 44, 47, 48, 50, 50, 52, 54, 54, 54, 54, 55, 56, 56, 58, 61, 65, 65, 66, 71, 71, 73, 73, 73, 75, 77, 82, 82, 83, 84, 85, 85, 85, 86, 86, 87, 87, 88, 90, 91, 92, 96, 97, 97, 100, 164, 167, 167, 169, 188, 189, 190, 190, 223, 223, 227, 227, 234, 235, 236, 236], "ζ = 1/4*": [5, 8, 16, 16, 20, 22, 23, 23, 25, 27, 28, 30, 31, 33, 34, 34, 36, 37, 37, 38, 39, 39, 41, 44, 44, 45, 46, 47, 49, 50, 53, 54, 54, 54, 55, 56, 56, 58, 64, 65, 66, 68, 69, 70, 73, 73, 74, 77, 77, 82, 82, 83, 84, 84, 85, 85, 86, 86, 86, 87, 88, 89, 92, 92, 96, 97, 98, 100, 164, 166, 168, 169, 188, 189, 190, 190, 223, 223, 228, 228, 235, 236, 236, 236], "ζ = 1/2": [10, 10, 15, 15, 21, 21, 24, 24, 29, 29, 30, 30, 32, 32, 33, 33, 36, 36, 38, 38, 39, 39, 41, 41, 44, 44, 46, 46, 46, 46, 54, 54, 54, 54, 55, 55, 57, 57, 66, 66, 67, 67, 68, 68, 73, 73, 76, 76, 81, 81, 82, 82, 84, 84, 85, 85, 86, 86, 88, 88, 88, 88, 92, 92, 97, 97, 99, 99, 165, 165, 169, 169, 188, 188, 190, 190, 224, 224, 228, 228, 235, 235, 236, 236]}}, "density_of_states": {"bin_width_cm-1": 20, "percent_of_modes": [3, 22, 20, 16, 21, 0, 0, 0, 5, 5, 0, 7, 3]}, "mean_frequency_cm-1": 86, "mean_frequency_by_element_cm-1": {"Cs": 51, "Cu": 154, "Br": 86}, "debye_temperature_of_the_mean_frequency_K": 165, "widest_gap_cm-1": 61, "branch_groups": [{"branches": 68, "range_cm-1": [0, 103], "kinetic_energy_percent": {"Br": 57, "Cs": 35}}, {"branches": 4, "range_cm-1": [164, 169], "kinetic_energy_percent": {"Br": 77, "Cu": 22}}, {"branches": 4, "range_cm-1": [182, 191], "kinetic_energy_percent": {"Br": 84, "Cu": 15}}, {"branches": 8, "range_cm-1": [223, 248], "kinetic_energy_percent": {"Cu": 67, "Br": 33}}], "zero_point_energy_meV_per_atom": 16.0, "vibrational_free_energy_meV_per_atom": {"50 K": 13, "100 K": 2, "200 K": -36, "298 K": -86, "600 K": -282, "1000 K": -602}, "vibrational_entropy_J_per_K_mol_atoms": {"50 K": 14.6, "100 K": 27.7, "200 K": 43.5, "298 K": 53.2, "600 K": 70.4, "1000 K": 83.1}, "isochoric_heat_capacity_J_per_K_mol_atoms": {"50 K": 16.3, "100 K": 21.3, "200 K": 23.8, "298 K": 24.4, "600 K": 24.8, "1000 K": 24.9}, "isochoric_specific_heat_at_298_K_J_per_g_K": 0.263, "mean_on_site_force_constant_N_per_m": {"Cs": 24, "Cu": 113, "Br": 51}, "rms_displacement_along_one_axis_at_298_K_Å": {"Cs": 0.199, "Cu": 0.164, "Br": 0.212}, "rms_displacement_along_one_axis_at_0_K_Å": {"Cs": 0.055, "Cu": 0.053, "Br": 0.062}, "rms_displacement_by_axis_at_298_K_Å": {"Cs": {"a": 0.178, "b": 0.232, "c": 0.184}, "Cu": {"a": 0.161, "b": 0.163, "c": 0.166}, "Br": {"a": 0.19, "b": 0.222, "c": 0.222}}}, "ground_state": {"method": "r²SCAN+rVV10", "program": "dft", "energy_above_hull_meV_per_atom": 11, "magnetic_order": "antiferromagnetic"}, "notes_on_the_results": {"notes": ["The zone's boundary is listed only where a wave doubles the cell. The softest mode there has 50% of its kinetic energy on Br and 41% on Cs, and moves the atoms mostly along b.", "The forces are those of its calculated antiferromagnetic order at 0 K."]}, "run_times": {"this_property": ["r²SCAN+rVV10 single point, 64 runs (56 atoms, 32 k-points, spin-polarised): 60 s to 8.2 min each on 16 vCPUs, summing to 3.3 h.", "r²SCAN+rVV10 single point, 126 runs (112 atoms, 16 k-points, spin-polarised): 92 s to 9.1 min each on 32 vCPUs, summing to 7.2 h.", "PBEsol+U single point, 5 runs (56 atoms, spin-polarised): from 11 s (6 k-points) to 67 s (32 k-points) on 16 vCPUs, summing to 2.2 min.", "PBEsol+U search for the lowest filling of the orbitals, 2 runs (56 atoms, 2 k-points, spin-polarised, light settings): 60 s to 1.8 min each on 4 vCPUs (Intel Xeon).", "PBEsol+U relaxation, 4 runs (56 atoms, spin-polarised): from 49 s (12 k-points, 2 steps) to 5.2 min (12 k-points, 10 steps) on 16 vCPUs (Intel Xeon), summing to 11 min.", "PBEsol+U single point with band energies, 2 runs (56 atoms, 24 k-points, spin-polarised): 55 s (bands at 21 k-points) and 4.8 min (bands at 56 k-points) on 16 vCPUs.", "PBEsol+U DFPT permittivity and Born charges with their ground state (56 atoms, 24 k-points, 32-point k-mesh for the field's response in a reduced basis, spin-polarised): 61 min on 32 vCPUs (Intel Xeon).", "phonopy, phonon spectrum and thermal properties from given force constants (28 atoms): 13 s on 4 vCPUs (Intel Xeon).", "phonopy, phonon density of states from given force constants (28 atoms): 3 s on 4 vCPUs (Intel Xeon).", "phonopy, phonon dispersion from given force constants (28 atoms): 2 s on 4 vCPUs (Intel Xeon).", "Together these used 320 vCPU-hours."]}}